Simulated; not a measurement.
{"material": "amorphous SiO₂/largely crystalline HfO₂ with an oxide layer of 50% C and 50% Y", "family": "dipole layers between amorphous silica and largely crystalline hafnia", "design": {"dopant": "Y", "codopant": "C", "share": 50}, "added_cations_1e14_per_cm2": {"C": 3.63, "Y": 3.63}, "method": "Learned potentials made this structure. NEP89 quenched the two films, and PET-MAD relaxed them, and then, with every mass set to 25 u, melted the middle of the stack at 5000 K, held it at 3200 K for 4.5 ps, cooled it to 1400 K in 9 ps and then to 100 K, and relaxed it. r²SCAN at 500 eV (PAW, Γ point, dipole correction) then relaxed it for up to 12 steps, towards 0.12 eV/Å. Atoms tagged 0 stayed where the potentials put them, and those tagged 2 moved as one body. The undoped stacks' and crystalline oxides' values were calculated beforehand in the DFT code, with the same PAW files. A threshold shift is the vacuum step of a blank, which is the same stack with a layer of HfO₂, less this stack's. In trials with C alone, no chain of bonds joined the silica to the hafnia in 12 of 16 cells. The shift of such a cell is that of two separate faces with the oxide between them, and not of a bonded gate stack. About half of the carbon was free CO₂.", "check_against_measurements": "This method missed its check: for six elements, differences between mean shifts were 0.32 V off, where 0.25 was allowed and predicting no change gives 0.44. That supports a large change's direction, and not its size. The other quantities are unchecked. No measured shift was compared for C. Measured with Y alone, in other stacks: −0.14 V for 0.1 nm of its oxide, and −0.22 V for 0.7 nm (Zheng et al., IEEE Transactions on Electron Devices, 2022).", "limits": "There is no silicon channel, gate metal or fixed charge, and the layer was put at the interface by hand. The potentials have no explicit long-range electrostatics. PET-MAD's energies favour large dipoles more than r²SCAN's do, so it probably exaggerates differences between layers. The slab's free faces can set its gap. The melt's height is fixed by an assumed volume for each oxide, which the added thickness mostly repeats.", "note": "This is one small glass. Its step scatters from glass to glass by 0.6 to 1.2 V, depending on the layer, so only the mean of many is a prediction. A state's shares are as the DFT code divides it among the atoms, and another division would give other shares.", "zero_of_the_shifts": "The blank only adds HfO₂ to HfO₂, which should shift nothing, yet its vacuum step lies 0.26 ± 0.05 V from that of the stack with no layer, for an unknown cause. So the zero of these shifts is unsure by about that much, and those from the blank were mostly more negative than the measured ones.", "threshold_shift_of_all_cells_V": {"mean": -0.481, "standard_error": 0.088, "cells": 124, "mean_from_the_stack_with_no_layer": -0.215}, "r2SCAN": {"vacuum_step_hafnia_less_silica_eV": -0.931, "slab_gap_eV": 3.381, "highest_filled_state_shares": {"Si": 0.0, "O": 0.94, "Hf": 0.05, "C": 0.0, "Y": 0.0}, "lowest_empty_state_shares": {"Si": 0.0, "O": 0.45, "Hf": 0.54, "C": 0.0, "Y": 0.0}, "threshold_shift_V": -0.229, "largest_force_left_eV_per_angstrom": 0.115, "dopants": {"C": {"effective_coordination_number": 2.64, "oxygen_bond_angstrom": 1.249, "share_of_its_oxygens_on_Si": 0.18, "share_of_its_oxygens_on_Hf": 0.27}, "Y": {"effective_coordination_number": 5.45, "oxygen_bond_angstrom": 2.283, "share_of_its_oxygens_on_Si": 0.22, "share_of_its_oxygens_on_Hf": 0.59}}, "Si_O_Si_bridges": 43, "oxygens_on_one_Si": 10, "O_O_bonds": 0}, "structure_from_the_learned_potentials": {"cell_angstrom": [10.5, 10.5, 30.0], "elements": "Si Si O O Si O Si O Si Si O O O O O O Si O O Si O O Si O O O O O Si O O O O Si O O Si Si O O Si O Si Si O O Si Si O O O O O O Si O O O O O O O Si O O Si O Si Si O O Si O O O O O O Hf O Hf O O O Hf O O O O O O O Hf O O Hf O O O Hf O Hf Hf Hf Hf O Hf O Hf Hf O Hf O O O O O Hf O O Hf Hf O O Hf Hf O O O O O O O O O Hf Hf O O O Hf O Hf Hf C O O O C C O O O O O Y Y O O O O O Y C Y O", "tags": "0101000011100001110111100100111111100110000111000101011000111001111011102221111221112111112212221111212212212112212121122121211112111222112111121111111111111111111111", "positions_angstrom": [[4.026, 0.804, 6.121], [9.435, 3.495, 10.382], [7.85, 9.579, 5.275], [5.103, 7.603, 9.097], [6.425, 9.243, 6.033], [7.815, 1.216, 8.489], [9.622, 6.257, 5.95], [5.628, 2.714, 8.768], [4.543, 8.033, 10.571], [1.17, 2.358, 13.884], [1.615, 5.446, 11.856], [0.784, 2.546, 5.43], [5.471, 4.987, 5.481], [0.204, 5.222, 5.25], [9.85, 6.064, 7.569], [3.588, 6.74, 11.013], [7.068, 2.326, 9.364], [10.267, 1.556, 13.703], [6.724, 6.075, 7.542], [6.31, 6.481, 9.033], [10.357, 4.637, 9.8], [0.89, 3.824, 14.431], [1.297, 1.661, 11.015], [9.876, 7.841, 5.603], [8.093, 5.905, 5.441], [3.572, 9.3, 10.816], [2.8, 4.302, 5.369], [1.184, 4.244, 7.443], [7.464, 8.345, 10.925], [6.91, 1.984, 10.968], [1.587, 6.248, 9.183], [2.177, 1.701, 9.629], [0.984, 6.107, 16.312], [4.693, 4.02, 9.09], [5.726, 5.134, 9.698], [3.598, 0.368, 7.654], [8.024, 10.09, 8.398], [1.911, 6.555, 10.76], [5.883, 8.416, 11.392], [4.524, 2.376, 5.965], [1.084, 0.961, 5.733], [5.212, 10.276, 5.649], [9.383, 9.387, 5.845], [1.945, 9.392, 10.689], [10.309, 2.137, 10.574], [3.98, 10.134, 15.779], [1.238, 4.073, 5.831], [2.177, 0.593, 8.443], [4.113, 4.438, 7.622], [7.647, 1.953, 13.494], [6.049, 7.687, 5.634], [3.666, 3.803, 10.281], [2.629, 0.649, 5.252], [1.725, 9.688, 9.13], [7.426, 2.87, 12.219], [6.734, 9.429, 7.635], [9.28, 9.691, 7.45], [1.032, 0.646, 7.321], [8.198, 3.488, 9.34], [1.853, 2.523, 12.321], [1.267, 8.004, 11.128], [10.432, 10.447, 5.152], [4.257, 4.004, 6.064], [8.014, 9.534, 9.932], [7.539, 6.999, 9.976], [8.85, 1.459, 14.499], [2.206, 1.449, 14.746], [0.467, 5.274, 8.463], [2.514, 0.288, 15.853], [1.326, 0.121, 11.542], [1.332, 9.697, 15.736], [6.55, 6.152, 5.948], [5.517, 9.822, 24.036], [7.983, 8.403, 22.694], [2.968, 9.946, 24.15], [4.028, 1.191, 18.877], [1.526, 6.636, 20.421], [0.159, 1.315, 22.083], [0.617, 4.774, 19.875], [10.491, 9.974, 24.193], [9.819, 1.4, 23.84], [0.982, 8.238, 18.312], [0.223, 8.234, 22.16], [6.394, 8.203, 15.096], [9.586, 4.737, 23.707], [1.32, 10.118, 20.44], [9.6, 7.323, 14.914], [1.939, 5.214, 18.166], [9.64, 6.082, 19.444], [0.235, 4.844, 21.98], [3.079, 6.604, 24.077], [8.007, 4.551, 22.523], [5.758, 1.504, 20.002], [0.583, 3.062, 23.986], [8.452, 6.429, 24.168], [6.739, 10.008, 22.467], [7.991, 8.193, 19.239], [8.828, 2.55, 15.711], [5.486, 4.938, 22.11], [2.853, 7.818, 19.19], [5.547, 1.347, 22.231], [5.86, 8.098, 19.775], [4.222, 8.286, 23.588], [1.912, 3.058, 22.461], [8.556, 2.908, 17.74], [2.735, 8.313, 22.174], [1.624, 10.009, 22.543], [9.223, 10.314, 20.144], [4.274, 1.1, 23.84], [7.991, 6.23, 18.273], [4.141, 9.124, 19.683], [9.644, 8.078, 23.745], [0.392, 6.489, 24.049], [5.558, 8.202, 21.907], [2.813, 4.851, 22.233], [7.091, 1.586, 18.397], [5.8, 1.79, 24.848], [6.659, 4.292, 20.573], [9.816, 3.349, 19.216], [8.67, 3.009, 24.549], [6.948, 6.378, 22.65], [8.099, 10.151, 18.431], [8.058, 0.919, 23.119], [7.281, 2.517, 20.979], [4.342, 4.987, 23.742], [5.106, 8.621, 16.559], [4.144, 3.263, 14.351], [6.568, 10.14, 20.421], [9.078, 8.902, 17.069], [3.498, 3.064, 23.911], [1.499, 2.939, 20.423], [7.067, 6.341, 20.55], [4.329, 6.51, 19.695], [5.571, 6.816, 24.024], [2.752, 1.195, 22.319], [1.706, 6.513, 22.479], [8.124, 8.544, 14.32], [7.173, 4.397, 18.599], [6.03, 4.342, 24.528], [5.041, 3.468, 19.796], [0.305, 8.217, 16.463], [3.663, 2.854, 17.429], [0.182, 1.199, 19.911], [6.86, 2.856, 23.609], [3.422, 1.732, 17.91], [3.524, 7.654, 17.31], [3.047, 5.231, 16.26], [5.633, 3.96, 15.978], [4.854, 3.609, 15.195], [6.365, 5.109, 13.298], [8.763, 3.736, 11.858], [6.099, 6.831, 17.791], [9.651, 1.119, 18.056], [5.291, 5.741, 13.371], [2.405, 1.004, 17.384], [4.52, 5.027, 18.141], [9.666, 5.058, 14.905], [8.533, 10.416, 14.787], [6.179, 9.506, 17.913], [8.865, 5.007, 16.874], [8.231, 8.36, 12.337], [7.476, 5.354, 13.824], [3.499, 4.547, 12.208], [1.997, 5.508, 16.868], [10.138, 8.24, 20.031], [6.21, 3.948, 12.554]]}, "structure_after_r2SCAN": {"cell_angstrom": [10.5, 10.5, 30.0], "elements": "Si Si O O Si O Si O Si Si O O O O O O Si O O Si O O Si O O O O O Si O O O O Si O O Si Si O O Si O Si Si O O Si Si O O O O O O Si O O O O O O O Si O O Si O Si Si O O Si O O O O O O Hf O Hf O O O Hf O O O O O O O Hf O O Hf O O O Hf O Hf Hf Hf Hf O Hf O Hf Hf O Hf O O O O O Hf O O Hf Hf O O Hf Hf O O O O O O O O O Hf Hf O O O Hf O Hf Hf C O O O C C O O O O O Y Y O O O O O Y C Y O", "tags": "0101000011100001110111100100111111100110000111000101011000111001111011102221111221112111112212221111212212212112212121122121211112111222112111121111111111111111111111", "positions_angstrom": [[4.026, 0.804, 6.121], [9.407, 3.499, 10.347], [7.85, 9.579, 5.275], [5.092, 7.595, 9.097], [6.425, 9.243, 6.033], [7.815, 1.216, 8.489], [9.622, 6.257, 5.95], [5.628, 2.714, 8.768], [4.541, 8.019, 10.578], [1.1, 2.16, 13.749], [1.602, 5.422, 11.844], [0.784, 2.546, 5.43], [5.471, 4.987, 5.481], [0.204, 5.222, 5.25], [9.85, 6.064, 7.569], [3.59, 6.728, 11.017], [7.068, 2.338, 9.326], [10.173, 1.412, 13.481], [6.724, 6.075, 7.542], [6.302, 6.478, 9.033], [10.357, 4.63, 9.795], [0.881, 3.604, 14.348], [1.218, 1.615, 10.937], [9.876, 7.841, 5.603], [8.093, 5.905, 5.441], [3.559, 9.282, 10.825], [2.8, 4.302, 5.369], [1.184, 4.244, 7.443], [7.479, 8.331, 10.918], [6.913, 1.975, 10.91], [1.598, 6.228, 9.18], [2.142, 1.712, 9.599], [0.998, 5.803, 15.984], [4.689, 4.019, 9.092], [5.723, 5.128, 9.691], [3.598, 0.368, 7.654], [8.024, 10.09, 8.398], [1.929, 6.532, 10.757], [5.891, 8.406, 11.378], [4.524, 2.376, 5.965], [1.084, 0.961, 5.733], [5.212, 10.276, 5.649], [9.383, 9.387, 5.845], [1.935, 9.358, 10.664], [10.238, 2.111, 10.504], [3.936, 9.863, 15.465], [1.238, 4.073, 5.831], [2.177, 0.593, 8.443], [4.113, 4.438, 7.622], [7.534, 1.99, 13.417], [6.049, 7.687, 5.634], [3.645, 3.796, 10.267], [2.629, 0.649, 5.252], [1.756, 9.668, 9.103], [7.36, 2.903, 12.139], [6.734, 9.429, 7.635], [9.28, 9.691, 7.45], [1.032, 0.646, 7.321], [8.178, 3.518, 9.299], [1.796, 2.454, 12.224], [1.262, 7.974, 11.106], [10.432, 10.447, 5.152], [4.257, 4.004, 6.064], [8.018, 9.529, 9.925], [7.538, 6.992, 9.96], [8.763, 1.362, 14.297], [2.123, 1.168, 14.508], [0.467, 5.274, 8.463], [2.454, -0.03, 15.553], [1.254, 0.083, 11.468], [1.302, 9.359, 15.372], [6.55, 6.152, 5.948], [5.426, 9.497, 23.692], [7.892, 8.078, 22.35], [2.877, 9.621, 23.805], [3.926, 0.859, 18.588], [1.416, 6.32, 20.076], [0.063, 0.987, 21.737], [0.52, 4.464, 19.543], [10.4, 9.649, 23.848], [9.728, 1.074, 23.495], [0.791, 7.923, 18.0], [0.142, 7.905, 21.835], [6.364, 7.978, 14.834], [9.495, 4.412, 23.362], [1.211, 9.786, 20.103], [9.628, 7.025, 14.592], [1.876, 4.85, 17.83], [9.51, 5.749, 19.181], [0.152, 4.52, 21.642], [2.988, 6.278, 23.733], [7.916, 4.226, 22.178], [5.686, 1.157, 19.659], [0.492, 2.737, 23.642], [8.361, 6.104, 23.823], [6.648, 9.682, 22.122], [7.942, 7.904, 18.791], [8.862, 2.452, 15.493], [5.404, 4.608, 21.762], [2.73, 7.491, 18.815], [5.456, 1.022, 21.886], [5.748, 7.798, 19.43], [4.131, 7.961, 23.244], [1.821, 2.733, 22.116], [8.46, 2.642, 17.476], [2.644, 7.988, 21.829], [1.533, 9.684, 22.199], [9.121, 9.998, 19.731], [4.183, 0.774, 23.496], [7.876, 5.952, 17.983], [4.042, 8.789, 19.289], [9.553, 7.753, 23.4], [0.301, 6.164, 23.704], [5.452, 7.871, 21.562], [2.722, 4.526, 21.889], [7.02, 1.263, 18.054], [5.709, 1.465, 24.504], [6.59, 3.96, 20.239], [9.673, 3.037, 18.981], [8.579, 2.684, 24.204], [6.857, 6.053, 22.306], [8.053, 9.849, 17.978], [7.967, 0.594, 22.774], [7.213, 2.183, 20.616], [4.251, 4.662, 23.398], [5.02, 8.308, 16.248], [4.224, 2.755, 14.078], [6.464, 9.795, 20.094], [8.996, 8.639, 16.488], [3.407, 2.738, 23.567], [1.404, 2.62, 20.075], [6.97, 6.041, 20.187], [4.194, 6.189, 19.318], [5.48, 6.49, 23.68], [2.661, 0.87, 21.975], [1.615, 6.188, 22.135], [8.157, 8.416, 14.318], [7.02, 4.103, 18.247], [5.939, 4.017, 24.184], [4.968, 3.129, 19.483], [0.324, 7.86, 16.102], [3.568, 2.493, 17.107], [0.093, 0.882, 19.561], [6.768, 2.531, 23.264], [3.322, 1.383, 17.611], [3.329, 7.414, 16.921], [3.042, 4.892, 15.954], [5.689, 3.418, 15.749], [4.933, 3.071, 14.939], [6.211, 4.997, 13.324], [8.735, 3.747, 11.829], [5.964, 6.563, 17.459], [9.581, 0.85, 17.692], [5.092, 5.524, 13.53], [2.311, 0.637, 17.101], [4.481, 4.644, 17.828], [9.601, 4.813, 14.662], [8.333, 10.375, 14.635], [6.103, 9.24, 17.561], [8.834, 4.803, 16.648], [8.262, 8.32, 12.31], [7.321, 5.221, 13.845], [3.396, 4.402, 12.24], [1.98, 5.167, 16.546], [10.013, 7.921, 19.738], [6.121, 3.966, 12.401]]}, "run_times": ["melt and quench of 2 cells with the learned potential PET-MAD, 64 runs (166 atoms): 2,106 to 6,745 s each on 4 vCPUs (AMD EPYC, Intel Xeon).", "r²SCAN relaxation, 125 runs (166 atoms): 161 to 999 s each on 16 vCPUs (AMD EPYC, Intel Xeon).", "HSE06 single point, 4 runs (166 atoms): 435 to 1,223 s each on 16 vCPUs (AMD EPYC, Intel Xeon)."]}